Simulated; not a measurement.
{"formula": "Zr2TaIr3", "space_group": "Immm", "property": "optical response and colour of a metal", "method": {"name": "r²SCAN", "program": "dft", "known_error": "In our tests on 21 metals, its reflectance near 633 nm missed the measured one by 4 percentage points in the median, but by 19 to 28 in copper, TiN and AuAl₂, and in an earlier test by 38 in VN."}, "notes": ["The spectrum is that of independent particles, without local fields or spin–orbit coupling. The free electrons' damping isn't calculated, but taken as 0.1 eV. The transitions between bands are smeared by 0.1 eV, and their lifetimes, which would smooth peaks and dips, are left out.", "A reflectance is a flat surface's at normal incidence, and the colour is that of its mirror reflection in daylight. They and ε are means over polarisations. The film is free-standing and has that mean ε, and the sunlight is AM1.5G. The sphere is far smaller than the wavelength, and a value for a range is a mean over photon energy.", "The lowest plasmon is taken as the first energy at which ε₁ rises through zero with an ε₂ under 2, or under 5 if that zero is sharp. The strongest peak of energy loss can lie far higher. Over 8 eV ε₁ often grazes zero, so the plasmon can be many eV wide, and another zero could have counted. Its energy hasn't been tested against measurement."], "values": {"unscreened_plasma_energy_of_free_electrons_eV": 3.92, "least_unscreened_plasma_energy_over_polarisations_eV": 2.15, "polarisation_of_plasmon_and_onset": "along a", "lowest_plasmon_eV": 13.68, "interband_onset_eV": null, "reflectance_percent": {"450 nm": 51, "550 nm": 49, "633 nm": 51, "650 nm": 51}, "permittivity_at_633_nm": {"ε1": 12, "ε2": 22}, "interband_ε2": {"0.5 eV": 34, "0.75 eV": 27, "1 eV": 26, "1.25 eV": 21, "1.5 eV": 19, "2 eV": 22, "3 eV": 22, "5 eV": 15}, "colour_CIELAB": {"L*": 76, "a*": 1, "b*": -2, "C*": 2}, "sunlight_absorbed_by_an_opaque_piece_percent": 46, "daylight_through_a_10_nm_film_percent": 20, "width_of_hyperbolic_range_eV": 0.0, "absorption_of_a_small_sphere_in_water_um2_per_um3": {"400 to 700 nm": 9.2, "700 to 1350 nm": 4.2}, "mean_interband_ε2_from_800_to_2500_nm": 25}, "structure": {"cell": {"a": 3.324, "b": 4.312, "c": 14.95}, "sites": [["Zr", "4i", 0, 0, 0.3237], ["Ta", "2b", 0, 0.5, 0.5], ["Ir", "2d", 0.5, 0, 0.5], ["Ir", "4i", 0, 0, 0.1381]], "relaxed_in": "r²SCAN", "starting_structure": "a guess, made by putting other elements into another crystal's structure, and relaxing or resizing it with learned potentials"}, "ground_state": {"method": "r²SCAN", "program": "dft", "energy_above_hull_meV_per_atom": 0, "magnetic_order": "none"}, "notes_on_the_results": {"notes": ["The free electrons' plasma energy is 3.92 eV (5.4 along a, 3.5 along b and 2.2 along c). The plasmon is given for light polarised along a, where the crystal conducts best. That polarisation's ε₁ first rises through zero at 1.70 eV, but with an ε₂ of 16 that is too damped to count as a plasmon. The lowest zero that is sharp, or has little loss, is the plasmon at 13.68 eV.", "Up to 8 eV, the mean ε₂ of the transitions between bands has a local peak of 24 at 2.6 eV. For light polarised along a, the ε₂ of the transitions between bands is already over 1 at 0.3 eV, the lowest energy that is looked at, so no onset is given. A clear window, in which it stays under 1 just above the plasmon, is looked for only where the plasmon lies under 5 eV.", "At 633 nm, depending on the polarisation, it reflects 47% along a, 53% along b and 52% along c, a contrast of 7 points by the unrounded values.", "The absorption of a small sphere of it in water has no strong, clear peak between 0.5 and 5 eV, but rises to 35 μm² per μm³ by 5 eV. The sphere's plasmon needs ε₁ near −3.5 and a small ε₂.", "From 0.40 eV to 1.69 eV, ε₁ is negative for one polarisation and positive for another, and that is the widest of several such stretches. But to count as hyperbolic it has to be larger in size than ε₂ in both, and no such range is 0.05 eV wide. Within that stretch it comes nearest at 0.71 eV, where ε is −35 + 44i along a, −2.3 + 29i along b and 19 + 25i along c."]}, "run_times": {"this_property": ["r²SCAN single point with independent-particle optics (6 atoms, 560 k-points, 62 empty bands): 24 min on 4 vCPUs (AMD EPYC)."]}}